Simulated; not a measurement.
{"formula": "GdH3", "space_group": "P-3c1", "property": "electric field gradients and quadrupole couplings", "method": {"name": "r²SCAN", "program": "dft", "known_error": "In our tests on 74 crystals, none a known magnet or with a U, 83 quadrupole couplings lay typically 10% from the measured ones, but small ones can be far off, and in four salts with nearly degenerate d orbitals Fe's Mössbauer splittings were mostly 1.6 to 3 times too large."}, "notes": ["The gradients are for atoms at rest. Vzz is the tensor's principal value of largest size. A coupling is the size of eQVzz/h, for the isotope's tabulated quadrupole moment Q (Stone, IAEA, INDC(NDS)-0833, 2021). A site's number counts its element's sites in the structure's order.", "Spin–orbit coupling is left out, which can move the gradients at and beside Gd. In our tests it moved some heavy elements' by next to nothing, and Bi's in Bi₂Se₃ by over half.", "The gradient at Gd is less sure than the known error says: in our tests on three metals, Gd's was 0.4 to 1.6 times the measured one.", "The gradients are those of the magnetic state, whose order, uneven filling of the orbitals or slight distortion can give a site a gradient or an asymmetry that the structure's symmetry forbids. Where it makes a site's atoms differ, the largest is given. An NQR line leaves out the hyperfine field of that order, which would split it.", "Our tests had no ²H.", "The remaining notes are on the crystal's structure and ground state.", "r²SCAN can choose the wrong magnetic order, or give one to a crystal that really has none."], "caution": "Some of these results are doubtful; see the notes after them.", "values": {"sites": {"Gd": {"Vzz_1e21_V_per_m2": 7.07, "asymmetry": 0.08, "Vzz_axis": "towards a neighbouring H", "isotope": "155Gd", "quadrupole_coupling_size_MHz": 217, "highest_NQR_line_MHz": 109}, "H1": {"Vzz_1e21_V_per_m2": -0.57, "asymmetry": 0.0, "isotope": "2H", "quadrupole_coupling_size_MHz": 0.04, "highest_NQR_line_MHz": 0.03}, "H2": {"Vzz_1e21_V_per_m2": -0.53, "asymmetry": 0.0, "isotope": "2H", "quadrupole_coupling_size_MHz": 0.036, "highest_NQR_line_MHz": 0.027}, "H3": {"Vzz_1e21_V_per_m2": -0.185, "asymmetry": 0.86, "isotope": "2H", "quadrupole_coupling_size_MHz": 0.013, "highest_NQR_line_MHz": 0.012}}}, "structure": {"cell": {"a": 6.432, "c": 6.694}, "sites": [["Gd", "6f", 0.3366, 0, 0.25], ["H", "2a", 0, 0, 0.25], ["H", "4d", "1/3", "2/3", 0.1893], ["H", "12g", 0.0278, 0.3498, 0.908]], "relaxed_in": "r²SCAN", "starting_structure": "a measured one from the Crystallography Open Database"}, "ground_state": {"method": "r²SCAN", "program": "dft", "energy_above_hull_meV_per_atom": 0, "magnetic_order": "antiferromagnetic", "kind_of_order_is_decided_in_this_method": false}, "notes_on_the_results": {"notes": ["Among the atoms of Gd, Vzz lies along 3 different directions.", "Where the asymmetry is near 1, Vzz's sign and axis say little.", "The remaining notes are on the crystal's structure and ground state.", "The magnetic order is undecided, since the lowest states are too close to rank with confidence.", "In r²SCAN, a gap as narrow as this crystal's is often half the real one, or less."]}, "run_times": {"this_property": ["r²SCAN single point with electric field gradients (24 atoms, 180 k-points, spin-polarised): 26 s on 16 vCPUs (AMD EPYC)."]}}